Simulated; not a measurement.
{"formula": "CeCu6O8Cl", "space_group": "Fm-3m", "property": "magnetic ground state among collinear orders", "method": {"name": "r²SCAN", "program": "dft", "known_error": "On oxides and halides that come out as metals without a U in our tests, it told rightly whether a magnet has a net moment or is an antiferromagnet in 25 of 44, and gave moments to 32 of 38 that have no magnetic order. Its competing phases and elements may have used any of our builds. Put on one zero, their energies agreed within 0.13 meV per atom in nine of ten, but about one magnetic run in fifty ended in another state."}, "notes": ["The moments are spins alone, and a site's is that within a sphere whose radius is about 0.4 of its atom's shortest bond.", "The polarisation is averaged over about 0.1 eV.", "r²SCAN leaves the 4f electron of trivalent Ce at the Fermi level, which can make an insulator a metal. A partly filled 4f shell has several states in r²SCAN, and a calculation can end in one that is up to 0.1 eV per atom above the lowest.", "Without a U, r²SCAN can turn an insulating oxide or halide with moments into a metal.", "r²SCAN can give a metal moments that are too large, or that the real one lacks, and can choose the wrong order."], "caution": "Some of these results are doubtful; see the notes after them.", "structure": {"cell": {"a": 9.264}, "sites": [["Ce", "4a", 0, 0, 0], ["Cu", "24d", 0, 0.25, 0.25], ["O", "32f", 0.1449, 0.1449, 0.1449], ["Cl", "4b", 0.5, 0.5, 0.5]], "relaxed_in": "r²SCAN", "starting_structure": "a calculated one, made by putting other elements into a structure from the Materials Project or the Crystallography Open Database and relaxing it with the learned potential PET-OMat"}, "values": {"magnetic_order": "ferrimagnetic", "kind_of_order_is_decided_in_this_method": true, "net_moment_μB_per_formula_unit": 1.0, "magnetisation_T": 0.059, "site_moments_μB": {"Cu": [0.45, -0.54]}, "spin_polarisation_at_fermi_level_percent": 97, "whole_band_gap_of_the_insulating_spin_eV": 0.34, "list_of_orders": [{"order": "the ground state's order (spins opposed in 2/3 of the Cu–Cu pairs at 3.28 Å and none at 4.64 Å)", "energy_meV_per_magnetic_atom": -43}, {"order": "spins opposed in half of the Cu–Cu pairs at 3.28 Å and all at 4.64 Å", "energy_meV_per_magnetic_atom": -37}, {"order": "spins opposed in half of the Cu–Cu pairs at 3.28 Å and 2/3 at 4.64 Å", "energy_meV_per_magnetic_atom": -32}, {"order": "spins opposed in half of the Cu–Cu pairs at 3.28 Å and 5/9 at 4.64 Å", "energy_meV_per_magnetic_atom": -30}, {"order": "parallel spins", "energy_meV_per_magnetic_atom": 0}]}, "ground_state": {"method": "r²SCAN", "program": "dft", "energy_above_hull_meV_per_atom": 0}, "notes_on_the_results": {"notes": ["By their coarse meshes of k-points, the list's energies can be several meV off.", "Spins are opposed in 2/3 of the Cu–Cu pairs at 3.28 Å and in none at 4.63 Å.", "This is the lowest state found from 11 collinear starts. The list's distances and energies, per Cu, are from rougher runs with fewer k-points, on the structure relaxed from parallel spins. With the two compared states relaxed and with the full k-points, this state lies 45 meV per Cu below parallel spins. The list leaves out further states, from −28 up.", "It is a half-metal, with its gap in the minority spin."]}}